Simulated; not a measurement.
{"fragment": "RuCl2(CO)3", "formula": "RuC3O3Cl2", "covered_by": "C2H5*, 4 in the cell, or 3.9 a nm²", "face": "Ru(0001)", "about": "Part of a network of reactions for the thermal atomic layer deposition of Ru on itself. The slab was cut from the crystal at rev-vdW-DF2's lattice (a = 2.711, c = 4.276 Å), and is 6.4 Å thick, with its lowest 50% of atoms held. In rev-vdW-DF2's tests of this slab with Cl, CO and an adatom, a finer k-mesh than the energies' moved an energy of adsorption by up to 0.01 eV (0.5%), a wider cell (where the site was the same) by 0.01 eV (0.6%), and more held layers by 0.07 eV (3.3%), where the percentages are of those energies' mean size.", "method": "Plane-wave PAW DFT in our DFT code. rev-vdW-DF2 made the structures and vibrations, from starts that learned potentials proposed, and r²SCAN+rVV10, optB88-vdW and RPBE are single points on those structures. optB88-vdW is close kin to rev-vdW-DF2, so their agreement shows little. RPBE has no dispersion, so it binds large fragments too weakly, to the slab and to each other. A star marks what is adsorbed. Energies are electronic, with no zero-point energy unless they say so. PET-MAD ran with D3 dispersion. The slab is Ru64, with its lowest 32 atoms held, in a cell of 1.02 nm² by 25 Å, with a dipole correction. Its k-mesh is 2×2 shifted for structures and 3×3 shifted for energies, which are extrapolated from a Gaussian smearing of 0.2 eV. Each energy had a search for lower electronic states. rev-vdW-DF2's also tested for a magnet, and the other methods have spin only where it found one. In a bond or a structure the slab's atoms are marked (s) and the layer's (l), and z is from the slab's highest atom under the layer alone. Atoms count as bonded within 1.22 times the sum of their covalent radii plus 0.1 Å, and hollows of different stacking aren't told apart. Wavenumbers are with the slab held still, so by the reduced mass the stretch of a bond to one of its atoms is too low, by up to about half where that atom is much the lighter. The layer is held still too, so the stretch of a heavy atom's bond to one of its light atoms can be several times too low. The layer's copies are spectators, and whatever the equation names is added to them. Every structure has that same count, which stay whole on the slab but are arranged anew, and its energy is taken against the layer alone, as its own search arranged it, which needn't be the lowest way. What is added can squeeze the spectators into the rest of a small cell, which can cost more than on a wide face at this coverage. Only a metal atom that is added, bare or in a complex, may bond to spectators, and not if one of its ligands is their like. Any other bond to one counts as another species, and so as another step. Whether such a layer would form, or last at a process's temperature, isn't tested here.", "the_layer_alone_in_rev-vdW-DF2": {"copies_by_their_bonds": {"C to 3 Ru; H to 1 Ru (×2)": 3, "C to 2 Ru; H to 1 Ru": 1}}, "known_errors": ["Against 9 binding energies of H, O and small molecules on Ru, Rh and Ir, derived from measurements, the mean absolute error was 0.33 eV (29% of the mean size) in rev-vdW-DF2, 0.49 (43%) in r²SCAN+rVV10, 0.33 (29%) in optB88-vdW and 0.29 (25%) in RPBE. In rev-vdW-DF2, all of them were too strong. RPBE's error is mostly that of NH₃ and two alkanes, which it binds too weakly or not at all. In rev-vdW-DF2, 7 differences between them of over 0.2 eV (0.61 on average) were 25% off, and 100% had the right sign. So rev-vdW-DF2 missed our pass mark (0.2 eV and 25%, with differences under 50% off and 85% right in sign). Trends between faces are barely tested. No measured case had a halogen, a precursor or a large ligand, or was on Mo or a compound.", "In all 26 whole reactions that were checked against tabulated enthalpies (of metal halides, carbonyls and RuO₄), all four methods put the way from the gaseous precursor to the film too far uphill, by a mean 1.6 to 1.9 eV a molecule (47% to 57% of the mean size). Their spread doesn't show this error, and how it's shared among the steps is unknown.", "That check is of clean faces. Among spectators only two values were checked, water's binding among O on Ru and CO's barrier to burning among O on Rh (with 0.44 of a layer, against the measured 0.5), and the mean absolute error was 0.18 eV (20% of the mean size) in rev-vdW-DF2, 0.33 (37%) in r²SCAN+rVV10, 0.18 (21%) in optB88-vdW and 0.27 (30%) in RPBE. These are too few for a pass.", "A lower arrangement may exist. A fragment that is no step's reactant has seldom had such a start.", "Of 161 random states and tops on covered faces, a search twice as long from another seed found one lower by over 0.1 eV for 29 (18%), by 1.12 eV at most, and only a higher one for 25. It found one for 1 of the 2 that had none.", "In 14 random cases with no spin in the narrower cells, VASP's r²SCAN+rVV10 gave the saddles' heights over their two ends within 0.008 eV of this program's on average (1.0% of their mean size), and 0.04 eV at worst."], "search": "The learned potential PET-MAD relaxed 56 starts, and then 32 changes to the lowest. The starts brought the free molecule down onto the layer or into a hole in it, or took its poses from the clean face, so a lower form may lie behind a barrier. Some were set aside, as it broke up (4 starts). Another learned potential relaxed the lowest again. DFT relaxed 5 of the proposed structures.", "reaction": "RuCl2(CO)3(g) → RuCl2(CO)3*", "its_energy_eV": {"covered": {"rev-vdW-DF2": -4.27, "r²SCAN+rVV10": -4.74, "optB88-vdW": -4.35, "RPBE": -1.35, "range": "3.39 eV, 92% of their mean size (0.47 eV without RPBE)", "signs": "agree"}, "clean": {"rev-vdW-DF2": -4.84, "r²SCAN+rVV10": -5.38, "optB88-vdW": -4.75, "RPBE": -2.7}}, "rise_from_the_clean_face_eV": {"rev-vdW-DF2": 0.56, "r²SCAN+rVV10": 0.64, "optB88-vdW": 0.4, "RPBE": 1.35, "range": "0.95 eV, 129% of their mean size (0.24 eV without RPBE)", "signs": "agree"}, "entrance": "PET-MAD pressed the molecule through the layer onto the slab and lifted it off in several ways, and DFT relaxed only the highest point of the lowest one or two, with the height of its centre held and springs that keep its bonds from stretching far, which can raise it. A point whose layer then moved by over 0.8 Å is passed over, so the easiest way in may be lower. It lay 5.3 Å from the slab, and at -0.18 eV against the free molecule in rev-vdW-DF2. So no clear barrier over the gas was seen, but the potential may hide one further in. The layer moved by up to 0.4 Å in that relaxation, so a point further in may lie higher.", "in_rev-vdW-DF2": {"bonded": "Ru to 3 Ru; C to 1 Ru (×2); Cl to 3 Ru; Cl to 1 Ru", "bonded_on_the_clean_face": "Ru to 3 Ru; C to 1 Ru (×2); Cl to 2 Ru (×2)", "bonds_to_the_slab_Å": {"Ru1–Ru(s)": [2.64, 2.74, 2.78], "C2–Ru(s)": [2.02], "C6–Ru(s)": [2.1], "Cl8–Ru(s)": [2.47, 2.52, 2.75], "Cl9–Ru(s)": [2.45]}, "own_bonds_Å": {"Ru1–C2": 2.09, "C2–O3": 1.19, "Ru1–C4": 1.92, "C4–O5": 1.15, "Ru1–C6": 1.96, "C6–O7": 1.2, "Ru1–Cl8": 2.7, "Ru1–Cl9": 2.51}, "bader_charge_e": -1.3, "bader_charges_e": {"Ru1": 0.63, "C2": 0.7, "O3": -1.12, "C4": 0.95, "O5": -1.1, "C6": 0.71, "O7": -1.13, "Cl8": -0.46, "Cl9": -0.48}, "work_function_eV": {"the_layer_alone": 3.75, "with_it": 4.92}, "wavenumbers_cm-1": "44 58 92 104 112 130 141 144 150 162 194 218 224 230 235 328 367 389 407 431 436 470 511 545 1702 1718 1990", "to_the_nearest_spectators_Å": ["O7–H(l) 2.20", "O3–H(l) 2.30", "Cl9–H(l) 2.57"], "structure_Å": "Ru1 0.00 0.00 2.21; C2 1.83 0.99 2.10; O3 2.68 1.20 2.92; C4 0.18 0.22 4.11; O5 0.28 0.45 5.23; C6 -1.38 1.39 2.12; O7 -2.07 1.98 2.90; Cl8 1.68 -2.10 1.96; Cl9 -2.05 -1.44 2.37; Ru(s) 1.48 1.08 0.12; Ru(s) -1.25 1.13 0.04; Ru(s) 0.12 -1.22 -0.13; Ru(s) 2.83 -1.29 -0.07; Ru(s) 1.46 -3.56 -0.07; Ru(s) -2.57 -1.26 -0.01; H(l) -2.10 3.90 1.84; H(l) 4.66 0.87 1.80; H(l) -1.79 -3.94 1.83"}, "doubts": ["Some of these results are doubtful; see the notes after them."], "notes_on_the_results": {"doubts": ["In rev-vdW-DF2 1 of 5 starts of RuCl2(CO)3* on the clean face didn't stay as they were. The lowest of those became RuCl(CO)3* + Cl*, 0.22 eV below the given state, which may be short-lived.", "On PET-MAD 61 of 112 starts of RuCl2(CO)3* on the clean face broke up, so it may split as it lands. Its state is only the lowest that stayed whole."]}, "run_times": ["a search for a fragment's layers with the learned potential PET-MAD (141 atoms): 2,943 s on 16 vCPUs (AMD EPYC).", "anneals by molecular dynamics, and relaxations with a learned potential, and not DFT (92 atoms): 101 s on one shared H100.", "relaxations with a learned potential, and not DFT, 2 runs (92 to 101 atoms): 2 to 6 s each on one shared H100.", "rev-vdW-DF2 relaxation of a slab in our DFT code, 9 runs (92 to 101 atoms): 70 to 595 s each on 16 vCPUs (AMD EPYC, Intel Xeon).", "rev-vdW-DF2 single point on a slab in our DFT code, with a search for lower electronic states, 5 runs (92 to 101 atoms): 32 to 472 s each on 16 vCPUs (AMD EPYC).", "a search for a fragment's poses with the learned potential PET-MAD (73 atoms): 841 s on 16 vCPUs (AMD EPYC).", "a search for a fragment's poses among spectators with the learned potential PET-MAD (101 atoms): 1,592 s on 16 vCPUs (Intel Xeon).", "r²SCAN+rVV10 single point on a slab in our DFT code, with a search for lower electronic states, 3 runs (92 to 101 atoms): 108 to 519 s each on 16 vCPUs (AMD EPYC, Intel Xeon).", "optB88-vdW single point on a slab in our DFT code, with a search for lower electronic states, 3 runs (92 to 101 atoms): 50 to 193 s each on 16 vCPUs (AMD EPYC, Intel Xeon).", "RPBE single point on a slab in our DFT code, with a search for lower electronic states, 3 runs (92 to 101 atoms): 58 to 149 s each on 16 vCPUs (AMD EPYC, Intel Xeon).", "rev-vdW-DF2 force constants of an adsorbate by finite differences in our DFT code, 2 runs (101 atoms): 358 to 593 s each on 16 vCPUs (AMD EPYC).", "rev-vdW-DF2 relaxation with a molecule's height held in our DFT code, with the learned potential PET-MAD choosing the steps, 2 runs (101 atoms): 540 to 563 s each on 16 vCPUs (AMD EPYC).", "rev-vdW-DF2 single point on a slab in our DFT code, with a search for lower electronic states (101 atoms): 251 s on 32 vCPUs (AMD EPYC).", "r²SCAN+rVV10 single point on a slab in our DFT code, with a search for lower electronic states (101 atoms): 1,095 s on 32 vCPUs (AMD EPYC).", "optB88-vdW single point on a slab in our DFT code, with a search for lower electronic states (101 atoms): 283 s on 32 vCPUs (AMD EPYC).", "RPBE single point on a slab in our DFT code, with a search for lower electronic states (101 atoms): 154 s on 32 vCPUs (AMD EPYC)."]}